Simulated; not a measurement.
{"series": "Short-range repulsion between Br and another atom", "what_changes": "the other atom's element", "about": "These values are gathered from the members' own records, and the series may have further members that aren't given here. A pair of members is compared in the methods that have both. The methods disagree on it if two put it in opposite orders, each by more than any stated margin, and it's otherwise too close to tell if one is within that margin. Signs are counted likewise. A percentage is null where the mean size is within the margin. Agreement between methods doesn't show that they're right.", "quantities": [{"quantity": "the closest approach at 10 eV, in Å", "methods_and_checks": [{"for": ["H", "He", "Li", "Be", "B", "C", "N", "F", "Ne", "Na", "Mg", "Al", "Si", "P", "S", "Cl", "Ar", "K", "Ca", "Sc", "Ti", "V", "Cr", "Mn", "Fe", "Co", "Ni", "Cu", "Zn", "Ga", "Ge", "As", "Se", "Br", "Kr", "Rb", "Sr", "Y", "Zr", "Nb", "Mo", "Ru", "Rh", "Pd", "Ag", "Cd", "In", "Sn", "Sb", "Te", "I", "Xe", "Cs", "Ba", "La", "Lu", "Hf", "Ta", "W", "Re", "Os", "Ir", "Pt", "Au", "Hg", "Tl", "Pb", "Bi"], "about": "All-electron calculations in PySCF, spin-unrestricted, with scalar relativity (spin-free X2C), Gaussian nuclei, density fitting and no spin–orbit coupling. The basis is Dyall's uncontracted all-electron triple-zeta one, to which we added even-tempered diffuse functions, and d and f functions in its gaps. It has no counterpoise correction. Of the functionals, r²SCAN is the main one, and only ωB97M-V has a term for dispersion. At each distance r²SCAN searched the spins and the numbers of filled σ, π, δ and φ orbitals, in the like double-zeta basis, with real orbitals and the symmetry C2v. It moved one electron at a time, tried the neighbouring distances' configurations and orbitals, and tried opposite spins on the two atoms. The other methods ranked up to twelve of its configurations within 2 eV of its lowest, in that basis. Its own lowest few and each of theirs were then run in the triple-zeta basis, where each method gives its lowest. They all start from r²SCAN's orbitals, so they can miss a state that it puts higher or lacks, as where Hartree–Fock would part the two spins further, or slide into another of the same symmetry. No solution's stability was tested, so one may be a saddle point, and too high. For each free atom, up to eight within 2 eV were run in every method. A d-block atom was also run from every high-spin filling of its s and d orbitals, and of their hybrids. Under about 100 eV, Hartree–Fock then made a like search of its own for the pair, and gives the lower of its two results. MP2 and CCSD(T) weren't run on that search's states. The turning point of a head-on collision with that energy in the centre-of-mass frame, by interpolating each method's energies. MP2 and CCSD(T) freeze the inner shells of heavy pairs. Hartree–Fock has no correlation, so it's also tallied apart. Pairs of noble gases missed our check against 26 curves of 14 pairs, which were fitted to the scattering of fast beams between 1954 and 1974, and mostly come from one review (Leonas, Sov. Phys. Usp. 15, 266 (1973)). At the middles of those curves, from 0.4 to 78 eV, r²SCAN's closest approach is off by a mean 5.4% (the mark was 5%, the signed mean is +3.7% and the worst 13%), CCSD(T)'s by 5.4% and the ZBL formula's by 9.7%. In its changes between pairs, of a mean 0.61 Å, r²SCAN is off by 21% (the mark was a third), with the right sign in 219 of the 222 over 0.1 Å. Other pairs are unchecked."}, {"for": ["Tc"], "about": "All-electron calculations in PySCF, spin-unrestricted, with scalar relativity (spin-free X2C), Gaussian nuclei, density fitting and no spin–orbit coupling. The basis is Dyall's uncontracted all-electron triple-zeta one, to which we added even-tempered diffuse functions, and d and f functions in its gaps. It has no counterpoise correction. Of the functionals, r²SCAN is the main one, and only ωB97M-V has a term for dispersion. At each distance r²SCAN searched the spins and the numbers of filled σ, π, δ and φ orbitals, in the like double-zeta basis, with real orbitals and the symmetry C2v. It moved one electron at a time, tried the neighbouring distances' configurations and orbitals, and tried opposite spins on the two atoms. The other methods ranked up to twelve of its configurations within 2 eV of its lowest, in that basis. Its own lowest few and each of theirs were then run in the triple-zeta basis, where each method gives its lowest. They all start from r²SCAN's orbitals, so they can miss a state that it puts higher or lacks, as where Hartree–Fock would part the two spins further, or slide into another of the same symmetry. No solution's stability was tested, so one may be a saddle point, and too high. For each free atom, up to eight within 2 eV were run in every method. A d-block atom was also run from every high-spin filling of its s and d orbitals, and of their hybrids. Under about 100 eV, Hartree–Fock then made a like search of its own for the pair, and gives the lower of its two results. MP2 and CCSD(T) weren't run on that search's states. Since r²SCAN doesn't keep Tc's d⁵s², every method, with MP2 and CCSD(T), was also run under about 15 eV from the free atoms' Hartree–Fock orbitals, with Tc in that state and any spins opposed, and gives its lowest result. The turning point of a head-on collision with that energy in the centre-of-mass frame, by interpolating each method's energies. MP2 and CCSD(T) freeze the inner shells of heavy pairs. Hartree–Fock has no correlation, so it's also tallied apart. Pairs of noble gases missed our check against 26 curves of 14 pairs, which were fitted to the scattering of fast beams between 1954 and 1974, and mostly come from one review (Leonas, Sov. Phys. Usp. 15, 266 (1973)). At the middles of those curves, from 0.4 to 78 eV, r²SCAN's closest approach is off by a mean 5.4% (the mark was 5%, the signed mean is +3.7% and the worst 13%), CCSD(T)'s by 5.4% and the ZBL formula's by 9.7%. In its changes between pairs, of a mean 0.61 Å, r²SCAN is off by 21% (the mark was a third), with the right sign in 219 of the 222 over 0.1 Å. Other pairs are unchecked."}], "members": [{"member": "H", "r²SCAN": 0.836, "LDA": 0.83, "PBE0": 0.838, "ωB97M-V": 0.837, "Hartree–Fock": 0.853, "MP2": 0.835, "CCSD(T)": 0.836}, {"member": "He", "r²SCAN": 1.15, "LDA": 1.127, "PBE0": 1.148, "ωB97M-V": 1.153, "Hartree–Fock": 1.172, "MP2": 1.153, "CCSD(T)": 1.155}, {"member": "Li", "r²SCAN": 1.22, "LDA": 1.201, "PBE0": 1.219, "ωB97M-V": 1.218, "Hartree–Fock": 1.249, "MP2": 1.219, "CCSD(T)": 1.221}, {"member": "Be", "r²SCAN": 1.224, "LDA": 1.211, "PBE0": 1.226, "ωB97M-V": 1.232, "Hartree–Fock": 1.245, "MP2": 1.224, "CCSD(T)": 1.233}, {"member": "B", "r²SCAN": 1.205, "LDA": 1.186, "PBE0": 1.205, "ωB97M-V": 1.205, "Hartree–Fock": 1.233, "MP2": 1.2, "CCSD(T)": 1.207}, {"member": "C", "r²SCAN": 1.202, "LDA": 1.182, "PBE0": 1.201, "ωB97M-V": 1.204, "Hartree–Fock": 1.237, "MP2": 1.2, "CCSD(T)": 1.206}, {"member": "N", "r²SCAN": 1.203, "LDA": 1.183, "PBE0": 1.202, "ωB97M-V": 1.206, "Hartree–Fock": 1.244, "MP2": 1.204, "CCSD(T)": 1.209}, {"member": "F", "r²SCAN": 1.21, "LDA": 1.19, "PBE0": 1.209, "ωB97M-V": 1.211, "Hartree–Fock": 1.232, "MP2": 1.206, "CCSD(T)": 1.21}, {"member": "Ne", "r²SCAN": 1.449, "LDA": 1.423, "PBE0": 1.448, "ωB97M-V": 1.452, "Hartree–Fock": 1.473, "MP2": 1.454, "CCSD(T)": 1.456}, {"member": "Na", "r²SCAN": 1.474, "LDA": 1.45, "PBE0": 1.474, "ωB97M-V": 1.473, "Hartree–Fock": 1.511, "MP2": 1.472, "CCSD(T)": 1.476}, {"member": "Mg", "r²SCAN": 1.493, "LDA": 1.479, "PBE0": 1.496, "ωB97M-V": 1.503, "Hartree–Fock": 1.516, "MP2": 1.493, "CCSD(T)": 1.5}, {"member": "Al", "r²SCAN": 1.466, "LDA": 1.447, "PBE0": 1.466, "ωB97M-V": 1.466, "Hartree–Fock": 1.493, "MP2": 1.461, "CCSD(T)": 1.466}, {"member": "Si", "r²SCAN": 1.47, "LDA": 1.451, "PBE0": 1.47, "ωB97M-V": 1.471, "Hartree–Fock": 1.501, "MP2": 1.476, "CCSD(T)": 1.48}, {"member": "P", "r²SCAN": 1.475, "LDA": 1.455, "PBE0": 1.475, "ωB97M-V": 1.477, "Hartree–Fock": 1.511, "MP2": 1.479, "CCSD(T)": 1.484}, {"member": "S", "r²SCAN": 1.471, "LDA": 1.45, "PBE0": 1.47, "ωB97M-V": 1.474, "Hartree–Fock": 1.508, "MP2": 1.472, "CCSD(T)": 1.478}, {"member": "Cl", "r²SCAN": 1.483, "LDA": 1.461, "PBE0": 1.482, "ωB97M-V": 1.486, "Hartree–Fock": 1.517, "MP2": 1.481, "CCSD(T)": 1.488}, {"member": "Ar", "r²SCAN": 1.683, "LDA": 1.651, "PBE0": 1.682, "ωB97M-V": 1.694, "Hartree–Fock": 1.737, "MP2": 1.691, "CCSD(T)": 1.698}, {"member": "K", "r²SCAN": 1.673, "LDA": 1.644, "PBE0": 1.675, "ωB97M-V": 1.682, "Hartree–Fock": 1.74, "MP2": 1.68, "CCSD(T)": 1.689}, {"member": "Ca", "r²SCAN": 1.625, "LDA": 1.601, "PBE0": 1.631, "ωB97M-V": 1.644, "Hartree–Fock": 1.689, "MP2": 1.64, "CCSD(T)": 1.651}, {"member": "Sc", "r²SCAN": 1.565, "LDA": 1.533, "PBE0": 1.566, "ωB97M-V": 1.572, "Hartree–Fock": 1.628, "MP2": 1.563, "CCSD(T)": 1.575}, {"member": "Ti", "r²SCAN": 1.539, "LDA": 1.504, "PBE0": 1.539, "ωB97M-V": 1.546, "Hartree–Fock": 1.611, "MP2": 1.536, "CCSD(T)": 1.547}, {"member": "V", "r²SCAN": 1.525, "LDA": 1.489, "PBE0": 1.527, "ωB97M-V": 1.526, "Hartree–Fock": 1.597, "MP2": 1.515, "CCSD(T)": 1.527}, {"member": "Cr", "r²SCAN": 1.519, "LDA": 1.491, "PBE0": 1.523, "ωB97M-V": 1.527, "Hartree–Fock": 1.581, "MP2": 1.516, "CCSD(T)": 1.523}, {"member": "Mn", "r²SCAN": 1.499, "LDA": 1.465, "PBE0": 1.505, "ωB97M-V": 1.511, "Hartree–Fock": 1.588, "MP2": 1.5, "CCSD(T)": 1.516}, {"member": "Fe", "r²SCAN": 1.462, "LDA": 1.433, "PBE0": 1.471, "ωB97M-V": 1.477, "Hartree–Fock": 1.555, "MP2": 1.46, "CCSD(T)": 1.479}, {"member": "Co", "r²SCAN": 1.446, "LDA": 1.412, "PBE0": 1.455, "ωB97M-V": 1.462, "Hartree–Fock": 1.539, "MP2": 1.442, "CCSD(T)": 1.458}, {"member": "Ni", "r²SCAN": 1.429, "LDA": 1.401, "PBE0": 1.435, "ωB97M-V": 1.44, "Hartree–Fock": 1.514, "MP2": 1.426, "CCSD(T)": 1.436}, {"member": "Cu", "r²SCAN": 1.43, "LDA": 1.412, "PBE0": 1.436, "ωB97M-V": 1.438, "Hartree–Fock": 1.476, "MP2": 1.425, "CCSD(T)": 1.434}, {"member": "Zn", "r²SCAN": 1.497, "LDA": 1.483, "PBE0": 1.503, "ωB97M-V": 1.508, "Hartree–Fock": 1.526, "MP2": 1.498, "CCSD(T)": 1.507}, {"member": "Ga", "r²SCAN": 1.502, "LDA": 1.482, "PBE0": 1.505, "ωB97M-V": 1.507, "Hartree–Fock": 1.537, "MP2": 1.502, "CCSD(T)": 1.509}, {"member": "Ge", "r²SCAN": 1.532, "LDA": 1.511, "PBE0": 1.535, "ωB97M-V": 1.537, "Hartree–Fock": 1.569, "MP2": 1.529, "CCSD(T)": 1.537}, {"member": "As", "r²SCAN": 1.557, "LDA": 1.536, "PBE0": 1.559, "ωB97M-V": 1.563, "Hartree–Fock": 1.598, "MP2": 1.558, "CCSD(T)": 1.564}, {"member": "Se", "r²SCAN": 1.57, "LDA": 1.547, "PBE0": 1.57, "ωB97M-V": 1.575, "Hartree–Fock": 1.609, "MP2": 1.568, "CCSD(T)": 1.576}, {"member": "Br", "r²SCAN": 1.592, "LDA": 1.57, "PBE0": 1.591, "ωB97M-V": 1.596, "Hartree–Fock": 1.627, "MP2": 1.587, "CCSD(T)": 1.596}, {"member": "Kr", "r²SCAN": 1.781, "LDA": 1.749, "PBE0": 1.779, "ωB97M-V": 1.792, "Hartree–Fock": 1.834, "MP2": 1.784, "CCSD(T)": 1.795}, {"member": "Rb", "r²SCAN": 1.774, "LDA": 1.746, "PBE0": 1.774, "ωB97M-V": 1.782, "Hartree–Fock": 1.837, "MP2": 1.778, "CCSD(T)": 1.788}, {"member": "Sr", "r²SCAN": 1.736, "LDA": 1.714, "PBE0": 1.74, "ωB97M-V": 1.754, "Hartree–Fock": 1.792, "MP2": 1.746, "CCSD(T)": 1.757}, {"member": "Y", "r²SCAN": 1.679, "LDA": 1.648, "PBE0": 1.675, "ωB97M-V": 1.681, "Hartree–Fock": 1.726, "MP2": 1.671, "CCSD(T)": 1.683}, {"member": "Zr", "r²SCAN": 1.649, "LDA": 1.616, "PBE0": 1.645, "ωB97M-V": 1.651, "Hartree–Fock": 1.701, "MP2": 1.64, "CCSD(T)": 1.652}, {"member": "Nb", "r²SCAN": 1.633, "LDA": 1.598, "PBE0": 1.631, "ωB97M-V": 1.63, "Hartree–Fock": 1.69, "MP2": 1.618, "CCSD(T)": 1.627}, {"member": "Mo", "r²SCAN": 1.635, "LDA": 1.602, "PBE0": 1.635, "ωB97M-V": 1.636, "Hartree–Fock": 1.693, "MP2": 1.626, "CCSD(T)": 1.636}, {"member": "Tc", "r²SCAN": 1.605, "LDA": 1.573, "PBE0": 1.604, "ωB97M-V": 1.609, "Hartree–Fock": 1.673, "MP2": 1.599, "CCSD(T)": 1.613}, {"member": "Ru", "r²SCAN": 1.58, "LDA": 1.549, "PBE0": 1.583, "ωB97M-V": 1.586, "Hartree–Fock": 1.643, "MP2": 1.569, "CCSD(T)": 1.584}, {"member": "Rh", "r²SCAN": 1.562, "LDA": 1.531, "PBE0": 1.565, "ωB97M-V": 1.569, "Hartree–Fock": 1.631, "MP2": 1.548, "CCSD(T)": 1.565}, {"member": "Pd", "r²SCAN": 1.573, "LDA": 1.552, "PBE0": 1.58, "ωB97M-V": 1.59, "Hartree–Fock": 1.621, "MP2": 1.571, "CCSD(T)": 1.58}, {"member": "Ag", "r²SCAN": 1.594, "LDA": 1.57, "PBE0": 1.598, "ωB97M-V": 1.6, "Hartree–Fock": 1.638, "MP2": 1.584, "CCSD(T)": 1.597}, {"member": "Cd", "r²SCAN": 1.653, "LDA": 1.635, "PBE0": 1.656, "ωB97M-V": 1.66, "Hartree–Fock": 1.681, "MP2": 1.655, "CCSD(T)": 1.663}, {"member": "In", "r²SCAN": 1.651, "LDA": 1.629, "PBE0": 1.652, "ωB97M-V": 1.654, "Hartree–Fock": 1.685, "MP2": 1.649, "CCSD(T)": 1.657}, {"member": "Sn", "r²SCAN": 1.677, "LDA": 1.654, "PBE0": 1.678, "ωB97M-V": 1.68, "Hartree–Fock": 1.714, "MP2": 1.679, "CCSD(T)": 1.685}, {"member": "Sb", "r²SCAN": 1.701, "LDA": 1.677, "PBE0": 1.701, "ωB97M-V": 1.704, "Hartree–Fock": 1.74, "MP2": 1.706, "CCSD(T)": 1.711}, {"member": "Te", "r²SCAN": 1.714, "LDA": 1.689, "PBE0": 1.713, "ωB97M-V": 1.717, "Hartree–Fock": 1.753, "MP2": 1.71, "CCSD(T)": 1.719}, {"member": "I", "r²SCAN": 1.732, "LDA": 1.707, "PBE0": 1.73, "ωB97M-V": 1.735, "Hartree–Fock": 1.769, "MP2": 1.725, "CCSD(T)": 1.735}, {"member": "Xe", "r²SCAN": 1.888, "LDA": 1.855, "PBE0": 1.886, "ωB97M-V": 1.897, "Hartree–Fock": 1.941, "MP2": 1.889, "CCSD(T)": 1.9}, {"member": "Cs", "r²SCAN": 1.865, "LDA": 1.836, "PBE0": 1.864, "ωB97M-V": 1.87, "Hartree–Fock": 1.929, "MP2": 1.868, "CCSD(T)": 1.878}, {"member": "Ba", "r²SCAN": 1.818, "LDA": 1.795, "PBE0": 1.821, "ωB97M-V": 1.834, "Hartree–Fock": 1.877, "MP2": 1.838, "CCSD(T)": 1.845}, {"member": "La", "r²SCAN": 1.766, "LDA": 1.731, "PBE0": 1.763, "ωB97M-V": 1.767, "Hartree–Fock": 1.829, "MP2": 1.772, "CCSD(T)": 1.782}, {"member": "Lu", "r²SCAN": 1.654, "LDA": 1.628, "PBE0": 1.658, "ωB97M-V": 1.663, "Hartree–Fock": 1.707, "MP2": 1.647, "CCSD(T)": 1.664}, {"member": "Hf", "r²SCAN": 1.644, "LDA": 1.618, "PBE0": 1.647, "ωB97M-V": 1.654, "Hartree–Fock": 1.699, "MP2": 1.641, "CCSD(T)": 1.655}, {"member": "Ta", "r²SCAN": 1.631, "LDA": 1.604, "PBE0": 1.635, "ωB97M-V": 1.642, "Hartree–Fock": 1.69, "MP2": 1.629, "CCSD(T)": 1.643}, {"member": "W", "r²SCAN": 1.643, "LDA": 1.608, "PBE0": 1.642, "ωB97M-V": 1.64, "Hartree–Fock": 1.7, "MP2": 1.631, "CCSD(T)": 1.641}, {"member": "Re", "r²SCAN": 1.635, "LDA": 1.608, "PBE0": 1.637, "ωB97M-V": 1.645, "Hartree–Fock": 1.7, "MP2": 1.644, "CCSD(T)": 1.652}, {"member": "Os", "r²SCAN": 1.606, "LDA": 1.581, "PBE0": 1.61, "ωB97M-V": 1.619, "Hartree–Fock": 1.668, "MP2": 1.611, "CCSD(T)": 1.621}, {"member": "Ir", "r²SCAN": 1.589, "LDA": 1.56, "PBE0": 1.592, "ωB97M-V": 1.599, "Hartree–Fock": 1.651, "MP2": 1.585, "CCSD(T)": 1.599}, {"member": "Pt", "r²SCAN": 1.592, "LDA": 1.569, "PBE0": 1.597, "ωB97M-V": 1.603, "Hartree–Fock": 1.644, "MP2": 1.588, "CCSD(T)": 1.6}, {"member": "Au", "r²SCAN": 1.621, "LDA": 1.6, "PBE0": 1.626, "ωB97M-V": 1.63, "Hartree–Fock": 1.664, "MP2": 1.619, "CCSD(T)": 1.629}, {"member": "Hg", "r²SCAN": 1.703, "LDA": 1.683, "PBE0": 1.706, "ωB97M-V": 1.708, "Hartree–Fock": 1.731, "MP2": 1.707, "CCSD(T)": 1.714}, {"member": "Tl", "r²SCAN": 1.703, "LDA": 1.679, "PBE0": 1.703, "ωB97M-V": 1.705, "Hartree–Fock": 1.738, "MP2": 1.701, "CCSD(T)": 1.709}, {"member": "Pb", "r²SCAN": 1.733, "LDA": 1.708, "PBE0": 1.732, "ωB97M-V": 1.735, "Hartree–Fock": 1.771, "MP2": 1.734, "CCSD(T)": 1.74}, {"member": "Bi", "r²SCAN": 1.761, "LDA": 1.734, "PBE0": 1.76, "ωB97M-V": 1.763, "Hartree–Fock": 1.802, "MP2": 1.765, "CCSD(T)": 1.77}], "agreement": {"margin": 0.005, "all methods but Hartree–Fock": {"on_each_member's_sign": {"agree": 69, "disagree": 0}, "on_each_pair's_order": {"agree": 2242, "disagree": 14, "too_close_to_tell": 90}}, "all methods": {"on_each_member's_sign": {"agree": 69, "disagree": 0}, "on_each_pair's_order": {"agree": 2180, "disagree": 69, "too_close_to_tell": 97}}, "LDA against r²SCAN": {"on_each_member's_sign": {"agree": 69, "disagree": 0}, "on_each_pair's_order": {"agree": 2266, "disagree": 2, "too_close_to_tell": 78}, "mean_difference": -0.0251, "mean_absolute_difference_as_percent_of_the_mean_size": 1.6, "mean_absolute_difference_in_changes_between_members_as_percent_of_their_mean_size": 3.6}, "PBE0 against r²SCAN": {"on_each_member's_sign": {"agree": 69, "disagree": 0}, "on_each_pair's_order": {"agree": 2272, "disagree": 0, "too_close_to_tell": 74}, "mean_difference": 0.00142, "mean_absolute_difference_as_percent_of_the_mean_size": 0.2, "mean_absolute_difference_in_changes_between_members_as_percent_of_their_mean_size": 1.7}, "ωB97M-V against r²SCAN": {"on_each_member's_sign": {"agree": 69, "disagree": 0}, "on_each_pair's_order": {"agree": 2270, "disagree": 3, "too_close_to_tell": 73}, "mean_difference": 0.00609, "mean_absolute_difference_as_percent_of_the_mean_size": 0.4, "mean_absolute_difference_in_changes_between_members_as_percent_of_their_mean_size": 3.0}, "MP2 against r²SCAN": {"on_each_member's_sign": {"agree": 69, "disagree": 0}, "on_each_pair's_order": {"agree": 2265, "disagree": 6, "too_close_to_tell": 75}, "mean_difference": -0.000942, "mean_absolute_difference_as_percent_of_the_mean_size": 0.3, "mean_absolute_difference_in_changes_between_members_as_percent_of_their_mean_size": 3.5}, "CCSD(T) against r²SCAN": {"on_each_member's_sign": {"agree": 69, "disagree": 0}, "on_each_pair's_order": {"agree": 2263, "disagree": 6, "too_close_to_tell": 77}, "mean_difference": 0.0081, "mean_absolute_difference_as_percent_of_the_mean_size": 0.5, "mean_absolute_difference_in_changes_between_members_as_percent_of_their_mean_size": 3.4}, "Hartree–Fock against r²SCAN": {"on_each_member's_sign": {"agree": 69, "disagree": 0}, "on_each_pair's_order": {"agree": 2208, "disagree": 45, "too_close_to_tell": 93}, "mean_difference": 0.0481, "mean_absolute_difference_as_percent_of_the_mean_size": 3.1, "mean_absolute_difference_in_changes_between_members_as_percent_of_their_mean_size": 10.4}}}, {"quantity": "the closest approach at 100 eV, in Å", "methods_and_checks": [{"for": ["H", "He", "Li", "Be", "B", "C", "N", "F", "Ne", "Na", "Mg", "Al", "Si", "P", "S", "Cl", "Ar", "K", "Ca", "Sc", "Ti", "V", "Cr", "Mn", "Fe", "Co", "Ni", "Cu", "Zn", "Ga", "Ge", "As", "Se", "Br", "Kr", "Rb", "Sr", "Y", "Zr", "Nb", "Mo", "Ru", "Rh", "Pd", "Ag", "Cd", "In", "Sn", "Sb", "Te", "I", "Xe", "Cs", "Ba", "La", "Lu", "Hf", "Ta", "W", "Re", "Os", "Ir", "Pt", "Au", "Hg", "Tl", "Pb", "Bi"], "about": "All-electron calculations in PySCF, spin-unrestricted, with scalar relativity (spin-free X2C), Gaussian nuclei, density fitting and no spin–orbit coupling. The basis is Dyall's uncontracted all-electron triple-zeta one, to which we added even-tempered diffuse functions, and d and f functions in its gaps. It has no counterpoise correction. Of the functionals, r²SCAN is the main one, and only ωB97M-V has a term for dispersion. At each distance r²SCAN searched the spins and the numbers of filled σ, π, δ and φ orbitals, in the like double-zeta basis, with real orbitals and the symmetry C2v. It moved one electron at a time, tried the neighbouring distances' configurations and orbitals, and tried opposite spins on the two atoms. The other methods ranked up to twelve of its configurations within 2 eV of its lowest, in that basis. Its own lowest few and each of theirs were then run in the triple-zeta basis, where each method gives its lowest. They all start from r²SCAN's orbitals, so they can miss a state that it puts higher or lacks, as where Hartree–Fock would part the two spins further, or slide into another of the same symmetry. No solution's stability was tested, so one may be a saddle point, and too high. For each free atom, up to eight within 2 eV were run in every method. A d-block atom was also run from every high-spin filling of its s and d orbitals, and of their hybrids. Under about 100 eV, Hartree–Fock then made a like search of its own for the pair, and gives the lower of its two results. MP2 and CCSD(T) weren't run on that search's states. The turning point of a head-on collision with that energy in the centre-of-mass frame, by interpolating each method's energies. MP2 and CCSD(T) freeze the inner shells of heavy pairs. Hartree–Fock has no correlation, so it's also tallied apart. Pairs of noble gases missed our check against 26 curves of 14 pairs, which were fitted to the scattering of fast beams between 1954 and 1974, and mostly come from one review (Leonas, Sov. Phys. Usp. 15, 266 (1973)). At the middles of those curves, from 0.4 to 78 eV, r²SCAN's closest approach is off by a mean 5.4% (the mark was 5%, the signed mean is +3.7% and the worst 13%), CCSD(T)'s by 5.4% and the ZBL formula's by 9.7%. In its changes between pairs, of a mean 0.61 Å, r²SCAN is off by 21% (the mark was a third), with the right sign in 219 of the 222 over 0.1 Å. Other pairs are unchecked."}, {"for": ["Tc"], "about": "All-electron calculations in PySCF, spin-unrestricted, with scalar relativity (spin-free X2C), Gaussian nuclei, density fitting and no spin–orbit coupling. The basis is Dyall's uncontracted all-electron triple-zeta one, to which we added even-tempered diffuse functions, and d and f functions in its gaps. It has no counterpoise correction. Of the functionals, r²SCAN is the main one, and only ωB97M-V has a term for dispersion. At each distance r²SCAN searched the spins and the numbers of filled σ, π, δ and φ orbitals, in the like double-zeta basis, with real orbitals and the symmetry C2v. It moved one electron at a time, tried the neighbouring distances' configurations and orbitals, and tried opposite spins on the two atoms. The other methods ranked up to twelve of its configurations within 2 eV of its lowest, in that basis. Its own lowest few and each of theirs were then run in the triple-zeta basis, where each method gives its lowest. They all start from r²SCAN's orbitals, so they can miss a state that it puts higher or lacks, as where Hartree–Fock would part the two spins further, or slide into another of the same symmetry. No solution's stability was tested, so one may be a saddle point, and too high. For each free atom, up to eight within 2 eV were run in every method. A d-block atom was also run from every high-spin filling of its s and d orbitals, and of their hybrids. Under about 100 eV, Hartree–Fock then made a like search of its own for the pair, and gives the lower of its two results. MP2 and CCSD(T) weren't run on that search's states. Since r²SCAN doesn't keep Tc's d⁵s², every method, with MP2 and CCSD(T), was also run under about 15 eV from the free atoms' Hartree–Fock orbitals, with Tc in that state and any spins opposed, and gives its lowest result. The turning point of a head-on collision with that energy in the centre-of-mass frame, by interpolating each method's energies. MP2 and CCSD(T) freeze the inner shells of heavy pairs. Hartree–Fock has no correlation, so it's also tallied apart. Pairs of noble gases missed our check against 26 curves of 14 pairs, which were fitted to the scattering of fast beams between 1954 and 1974, and mostly come from one review (Leonas, Sov. Phys. Usp. 15, 266 (1973)). At the middles of those curves, from 0.4 to 78 eV, r²SCAN's closest approach is off by a mean 5.4% (the mark was 5%, the signed mean is +3.7% and the worst 13%), CCSD(T)'s by 5.4% and the ZBL formula's by 9.7%. In its changes between pairs, of a mean 0.61 Å, r²SCAN is off by 21% (the mark was a third), with the right sign in 219 of the 222 over 0.1 Å. Other pairs are unchecked."}], "members": [{"member": "H", "r²SCAN": 0.468, "LDA": 0.467, "PBE0": 0.469, "ωB97M-V": 0.469, "Hartree–Fock": 0.471, "MP2": 0.468, "CCSD(T)": 0.468}, {"member": "He", "r²SCAN": 0.608, "LDA": 0.605, "PBE0": 0.608, "ωB97M-V": 0.608, "Hartree–Fock": 0.61, "MP2": 0.607, "CCSD(T)": 0.608}, {"member": "Li", "r²SCAN": 0.681, "LDA": 0.677, "PBE0": 0.681, "ωB97M-V": 0.681, "Hartree–Fock": 0.685, "MP2": 0.68, "CCSD(T)": 0.68}, {"member": "Be", "r²SCAN": 0.738, "LDA": 0.734, "PBE0": 0.739, "ωB97M-V": 0.74, "Hartree–Fock": 0.743, "MP2": 0.738, "CCSD(T)": 0.739}, {"member": "B", "r²SCAN": 0.78, "LDA": 0.775, "PBE0": 0.78, "ωB97M-V": 0.781, "Hartree–Fock": 0.787, "MP2": 0.779, "CCSD(T)": 0.781}, {"member": "C", "r²SCAN": 0.808, "LDA": 0.802, "PBE0": 0.807, "ωB97M-V": 0.808, "Hartree–Fock": 0.815, "MP2": 0.807, "CCSD(T)": 0.808}, {"member": "N", "r²SCAN": 0.824, "LDA": 0.819, "PBE0": 0.824, "ωB97M-V": 0.825, "Hartree–Fock": 0.832, "MP2": 0.824, "CCSD(T)": 0.825}, {"member": "F", "r²SCAN": 0.846, "LDA": 0.841, "PBE0": 0.845, "ωB97M-V": 0.846, "Hartree–Fock": 0.849, "MP2": 0.845, "CCSD(T)": 0.846}, {"member": "Ne", "r²SCAN": 0.879, "LDA": 0.875, "PBE0": 0.879, "ωB97M-V": 0.88, "Hartree–Fock": 0.88, "MP2": 0.879, "CCSD(T)": 0.879}, {"member": "Na", "r²SCAN": 0.902, "LDA": 0.897, "PBE0": 0.902, "ωB97M-V": 0.902, "Hartree–Fock": 0.906, "MP2": 0.901, "CCSD(T)": 0.902}, {"member": "Mg", "r²SCAN": 0.931, "LDA": 0.926, "PBE0": 0.931, "ωB97M-V": 0.932, "Hartree–Fock": 0.935, "MP2": 0.93, "CCSD(T)": 0.931}, {"member": "Al", "r²SCAN": 0.955, "LDA": 0.949, "PBE0": 0.955, "ωB97M-V": 0.955, "Hartree–Fock": 0.961, "MP2": 0.954, "CCSD(T)": 0.955}, {"member": "Si", "r²SCAN": 0.979, "LDA": 0.973, "PBE0": 0.979, "ωB97M-V": 0.98, "Hartree–Fock": 0.986, "MP2": 0.982, "CCSD(T)": 0.982}, {"member": "P", "r²SCAN": 0.999, "LDA": 0.993, "PBE0": 0.999, "ωB97M-V": 1.0, "Hartree–Fock": 1.007, "MP2": 1.0, "CCSD(T)": 1.001}, {"member": "S", "r²SCAN": 1.013, "LDA": 1.007, "PBE0": 1.013, "ωB97M-V": 1.014, "Hartree–Fock": 1.022, "MP2": 1.014, "CCSD(T)": 1.015}, {"member": "Cl", "r²SCAN": 1.026, "LDA": 1.02, "PBE0": 1.026, "ωB97M-V": 1.028, "Hartree–Fock": 1.036, "MP2": 1.026, "CCSD(T)": 1.028}, {"member": "Ar", "r²SCAN": 1.054, "LDA": 1.047, "PBE0": 1.054, "ωB97M-V": 1.056, "Hartree–Fock": 1.063, "MP2": 1.054, "CCSD(T)": 1.056}, {"member": "K", "r²SCAN": 1.061, "LDA": 1.054, "PBE0": 1.061, "ωB97M-V": 1.064, "Hartree–Fock": 1.074, "MP2": 1.063, "CCSD(T)": 1.065}, {"member": "Ca", "r²SCAN": 1.058, "LDA": 1.052, "PBE0": 1.06, "ωB97M-V": 1.063, "Hartree–Fock": 1.074, "MP2": 1.062, "CCSD(T)": 1.064}, {"member": "Sc", "r²SCAN": 1.05, "LDA": 1.042, "PBE0": 1.051, "ωB97M-V": 1.053, "Hartree–Fock": 1.063, "MP2": 1.051, "CCSD(T)": 1.054}, {"member": "Ti", "r²SCAN": 1.042, "LDA": 1.035, "PBE0": 1.042, "ωB97M-V": 1.045, "Hartree–Fock": 1.054, "MP2": 1.041, "CCSD(T)": 1.045}, {"member": "V", "r²SCAN": 1.035, "LDA": 1.028, "PBE0": 1.036, "ωB97M-V": 1.037, "Hartree–Fock": 1.046, "MP2": 1.031, "CCSD(T)": 1.036}, {"member": "Cr", "r²SCAN": 1.032, "LDA": 1.023, "PBE0": 1.032, "ωB97M-V": 1.033, "Hartree–Fock": 1.044, "MP2": 1.028, "CCSD(T)": 1.032}, {"member": "Mn", "r²SCAN": 1.023, "LDA": 1.014, "PBE0": 1.024, "ωB97M-V": 1.026, "Hartree–Fock": 1.042, "MP2": 1.019, "CCSD(T)": 1.026}, {"member": "Fe", "r²SCAN": 1.012, "LDA": 1.004, "PBE0": 1.013, "ωB97M-V": 1.015, "Hartree–Fock": 1.029, "MP2": 1.006, "CCSD(T)": 1.014}, {"member": "Co", "r²SCAN": 1.004, "LDA": 0.997, "PBE0": 1.005, "ωB97M-V": 1.006, "Hartree–Fock": 1.019, "MP2": 0.998, "CCSD(T)": 1.005}, {"member": "Ni", "r²SCAN": 0.998, "LDA": 0.993, "PBE0": 0.999, "ωB97M-V": 1.0, "Hartree–Fock": 1.008, "MP2": 0.996, "CCSD(T)": 0.998}, {"member": "Cu", "r²SCAN": 1.0, "LDA": 0.996, "PBE0": 1.001, "ωB97M-V": 1.002, "Hartree–Fock": 1.004, "MP2": 0.999, "CCSD(T)": 1.0}, {"member": "Zn", "r²SCAN": 1.018, "LDA": 1.014, "PBE0": 1.019, "ωB97M-V": 1.02, "Hartree–Fock": 1.021, "MP2": 1.018, "CCSD(T)": 1.019}, {"member": "Ga", "r²SCAN": 1.032, "LDA": 1.027, "PBE0": 1.033, "ωB97M-V": 1.033, "Hartree–Fock": 1.037, "MP2": 1.032, "CCSD(T)": 1.033}, {"member": "Ge", "r²SCAN": 1.051, "LDA": 1.045, "PBE0": 1.051, "ωB97M-V": 1.052, "Hartree–Fock": 1.057, "MP2": 1.049, "CCSD(T)": 1.051}, {"member": "As", "r²SCAN": 1.07, "LDA": 1.064, "PBE0": 1.07, "ωB97M-V": 1.072, "Hartree–Fock": 1.078, "MP2": 1.069, "CCSD(T)": 1.071}, {"member": "Se", "r²SCAN": 1.087, "LDA": 1.081, "PBE0": 1.087, "ωB97M-V": 1.089, "Hartree–Fock": 1.096, "MP2": 1.086, "CCSD(T)": 1.088}, {"member": "Br", "r²SCAN": 1.105, "LDA": 1.098, "PBE0": 1.105, "ωB97M-V": 1.106, "Hartree–Fock": 1.113, "MP2": 1.103, "CCSD(T)": 1.105}, {"member": "Kr", "r²SCAN": 1.137, "LDA": 1.13, "PBE0": 1.136, "ωB97M-V": 1.139, "Hartree–Fock": 1.145, "MP2": 1.136, "CCSD(T)": 1.138}, {"member": "Rb", "r²SCAN": 1.149, "LDA": 1.142, "PBE0": 1.149, "ωB97M-V": 1.152, "Hartree–Fock": 1.161, "MP2": 1.149, "CCSD(T)": 1.152}, {"member": "Sr", "r²SCAN": 1.153, "LDA": 1.147, "PBE0": 1.154, "ωB97M-V": 1.158, "Hartree–Fock": 1.167, "MP2": 1.156, "CCSD(T)": 1.159}, {"member": "Y", "r²SCAN": 1.15, "LDA": 1.143, "PBE0": 1.151, "ωB97M-V": 1.153, "Hartree–Fock": 1.162, "MP2": 1.152, "CCSD(T)": 1.154}, {"member": "Zr", "r²SCAN": 1.147, "LDA": 1.138, "PBE0": 1.146, "ωB97M-V": 1.149, "Hartree–Fock": 1.158, "MP2": 1.145, "CCSD(T)": 1.149}, {"member": "Nb", "r²SCAN": 1.143, "LDA": 1.134, "PBE0": 1.142, "ωB97M-V": 1.144, "Hartree–Fock": 1.156, "MP2": 1.139, "CCSD(T)": 1.143}, {"member": "Mo", "r²SCAN": 1.14, "LDA": 1.131, "PBE0": 1.139, "ωB97M-V": 1.14, "Hartree–Fock": 1.156, "MP2": 1.136, "CCSD(T)": 1.14}, {"member": "Tc", "r²SCAN": 1.131, "LDA": 1.123, "PBE0": 1.131, "ωB97M-V": 1.132, "Hartree–Fock": 1.146, "MP2": 1.128, "CCSD(T)": 1.133}, {"member": "Ru", "r²SCAN": 1.124, "LDA": 1.117, "PBE0": 1.124, "ωB97M-V": 1.125, "Hartree–Fock": 1.135, "MP2": 1.121, "CCSD(T)": 1.125}, {"member": "Rh", "r²SCAN": 1.12, "LDA": 1.114, "PBE0": 1.12, "ωB97M-V": 1.121, "Hartree–Fock": 1.13, "MP2": 1.118, "CCSD(T)": 1.121}, {"member": "Pd", "r²SCAN": 1.121, "LDA": 1.116, "PBE0": 1.122, "ωB97M-V": 1.123, "Hartree–Fock": 1.127, "MP2": 1.12, "CCSD(T)": 1.122}, {"member": "Ag", "r²SCAN": 1.126, "LDA": 1.121, "PBE0": 1.126, "ωB97M-V": 1.128, "Hartree–Fock": 1.133, "MP2": 1.124, "CCSD(T)": 1.126}, {"member": "Cd", "r²SCAN": 1.141, "LDA": 1.136, "PBE0": 1.142, "ωB97M-V": 1.143, "Hartree–Fock": 1.147, "MP2": 1.141, "CCSD(T)": 1.143}, {"member": "In", "r²SCAN": 1.151, "LDA": 1.145, "PBE0": 1.151, "ωB97M-V": 1.152, "Hartree–Fock": 1.158, "MP2": 1.151, "CCSD(T)": 1.152}, {"member": "Sn", "r²SCAN": 1.165, "LDA": 1.159, "PBE0": 1.165, "ωB97M-V": 1.166, "Hartree–Fock": 1.173, "MP2": 1.166, "CCSD(T)": 1.167}, {"member": "Sb", "r²SCAN": 1.18, "LDA": 1.173, "PBE0": 1.18, "ωB97M-V": 1.181, "Hartree–Fock": 1.189, "MP2": 1.182, "CCSD(T)": 1.183}, {"member": "Te", "r²SCAN": 1.194, "LDA": 1.187, "PBE0": 1.194, "ωB97M-V": 1.195, "Hartree–Fock": 1.203, "MP2": 1.192, "CCSD(T)": 1.195}, {"member": "I", "r²SCAN": 1.208, "LDA": 1.201, "PBE0": 1.208, "ωB97M-V": 1.21, "Hartree–Fock": 1.218, "MP2": 1.206, "CCSD(T)": 1.209}, {"member": "Xe", "r²SCAN": 1.237, "LDA": 1.228, "PBE0": 1.236, "ωB97M-V": 1.238, "Hartree–Fock": 1.246, "MP2": 1.235, "CCSD(T)": 1.238}, {"member": "Cs", "r²SCAN": 1.244, "LDA": 1.236, "PBE0": 1.244, "ωB97M-V": 1.246, "Hartree–Fock": 1.257, "MP2": 1.245, "CCSD(T)": 1.247}, {"member": "Ba", "r²SCAN": 1.24, "LDA": 1.234, "PBE0": 1.242, "ωB97M-V": 1.245, "Hartree–Fock": 1.257, "MP2": 1.249, "CCSD(T)": 1.251}, {"member": "La", "r²SCAN": 1.229, "LDA": 1.22, "PBE0": 1.23, "ωB97M-V": 1.232, "Hartree–Fock": 1.25, "MP2": 1.239, "CCSD(T)": 1.241}, {"member": "Lu", "r²SCAN": 1.158, "LDA": 1.152, "PBE0": 1.159, "ωB97M-V": 1.162, "Hartree–Fock": 1.169, "MP2": 1.158, "CCSD(T)": 1.162}, {"member": "Hf", "r²SCAN": 1.161, "LDA": 1.155, "PBE0": 1.162, "ωB97M-V": 1.164, "Hartree–Fock": 1.173, "MP2": 1.161, "CCSD(T)": 1.164}, {"member": "Ta", "r²SCAN": 1.163, "LDA": 1.156, "PBE0": 1.164, "ωB97M-V": 1.167, "Hartree–Fock": 1.176, "MP2": 1.162, "CCSD(T)": 1.166}, {"member": "W", "r²SCAN": 1.166, "LDA": 1.157, "PBE0": 1.166, "ωB97M-V": 1.167, "Hartree–Fock": 1.181, "MP2": 1.164, "CCSD(T)": 1.167}, {"member": "Re", "r²SCAN": 1.164, "LDA": 1.156, "PBE0": 1.165, "ωB97M-V": 1.167, "Hartree–Fock": 1.179, "MP2": 1.165, "CCSD(T)": 1.168}, {"member": "Os", "r²SCAN": 1.161, "LDA": 1.154, "PBE0": 1.162, "ωB97M-V": 1.164, "Hartree–Fock": 1.174, "MP2": 1.162, "CCSD(T)": 1.165}, {"member": "Ir", "r²SCAN": 1.16, "LDA": 1.154, "PBE0": 1.16, "ωB97M-V": 1.162, "Hartree–Fock": 1.17, "MP2": 1.16, "CCSD(T)": 1.163}, {"member": "Pt", "r²SCAN": 1.163, "LDA": 1.158, "PBE0": 1.164, "ωB97M-V": 1.165, "Hartree–Fock": 1.172, "MP2": 1.163, "CCSD(T)": 1.165}, {"member": "Au", "r²SCAN": 1.171, "LDA": 1.166, "PBE0": 1.172, "ωB97M-V": 1.173, "Hartree–Fock": 1.179, "MP2": 1.171, "CCSD(T)": 1.173}, {"member": "Hg", "r²SCAN": 1.191, "LDA": 1.185, "PBE0": 1.191, "ωB97M-V": 1.192, "Hartree–Fock": 1.196, "MP2": 1.191, "CCSD(T)": 1.193}, {"member": "Tl", "r²SCAN": 1.201, "LDA": 1.195, "PBE0": 1.201, "ωB97M-V": 1.202, "Hartree–Fock": 1.208, "MP2": 1.201, "CCSD(T)": 1.203}, {"member": "Pb", "r²SCAN": 1.216, "LDA": 1.209, "PBE0": 1.215, "ωB97M-V": 1.216, "Hartree–Fock": 1.223, "MP2": 1.216, "CCSD(T)": 1.217}, {"member": "Bi", "r²SCAN": 1.231, "LDA": 1.223, "PBE0": 1.23, "ωB97M-V": 1.231, "Hartree–Fock": 1.239, "MP2": 1.232, "CCSD(T)": 1.233}], "agreement": {"margin": 0.005, "all methods but Hartree–Fock": {"on_each_member's_sign": {"agree": 69, "disagree": 0}, "on_each_pair's_order": {"agree": 2249, "disagree": 0, "too_close_to_tell": 97}}, "all methods": {"on_each_member's_sign": {"agree": 69, "disagree": 0}, "on_each_pair's_order": {"agree": 2230, "disagree": 3, "too_close_to_tell": 113}}, "LDA against r²SCAN": {"on_each_member's_sign": {"agree": 69, "disagree": 0}, "on_each_pair's_order": {"agree": 2262, "disagree": 0, "too_close_to_tell": 84}, "mean_difference": -0.00632, "mean_absolute_difference_as_percent_of_the_mean_size": 0.6, "mean_absolute_difference_in_changes_between_members_as_percent_of_their_mean_size": 1.1}, "PBE0 against r²SCAN": {"on_each_member's_sign": {"agree": 69, "disagree": 0}, "on_each_pair's_order": {"agree": 2268, "disagree": 0, "too_close_to_tell": 78}, "mean_difference": 0.000261, "mean_absolute_difference_as_percent_of_the_mean_size": 0.0, "mean_absolute_difference_in_changes_between_members_as_percent_of_their_mean_size": 0.5}, "ωB97M-V against r²SCAN": {"on_each_member's_sign": {"agree": 69, "disagree": 0}, "on_each_pair's_order": {"agree": 2261, "disagree": 0, "too_close_to_tell": 85}, "mean_difference": 0.00174, "mean_absolute_difference_as_percent_of_the_mean_size": 0.2, "mean_absolute_difference_in_changes_between_members_as_percent_of_their_mean_size": 0.8}, "MP2 against r²SCAN": {"on_each_member's_sign": {"agree": 69, "disagree": 0}, "on_each_pair's_order": {"agree": 2257, "disagree": 0, "too_close_to_tell": 89}, "mean_difference": -0.000435, "mean_absolute_difference_as_percent_of_the_mean_size": 0.2, "mean_absolute_difference_in_changes_between_members_as_percent_of_their_mean_size": 1.6}, "CCSD(T) against r²SCAN": {"on_each_member's_sign": {"agree": 69, "disagree": 0}, "on_each_pair's_order": {"agree": 2256, "disagree": 0, "too_close_to_tell": 90}, "mean_difference": 0.00191, "mean_absolute_difference_as_percent_of_the_mean_size": 0.2, "mean_absolute_difference_in_changes_between_members_as_percent_of_their_mean_size": 1.3}, "Hartree–Fock against r²SCAN": {"on_each_member's_sign": {"agree": 69, "disagree": 0}, "on_each_pair's_order": {"agree": 2243, "disagree": 1, "too_close_to_tell": 102}, "mean_difference": 0.00949, "mean_absolute_difference_as_percent_of_the_mean_size": 0.9, "mean_absolute_difference_in_changes_between_members_as_percent_of_their_mean_size": 3.0}}}, {"quantity": "the closest approach at 100 eV less the ZBL formula's, in % of that", "methods_and_checks": [{"for": ["H", "He", "Li", "Be", "B", "C", "N", "F", "Ne", "Na", "Mg", "Al", "Si", "P", "S", "Cl", "Ar", "K", "Ca", "Sc", "Ti", "V", "Cr", "Mn", "Fe", "Co", "Ni", "Cu", "Zn", "Ga", "Ge", "As", "Se", "Br", "Kr", "Rb", "Sr", "Y", "Zr", "Nb", "Mo", "Ru", "Rh", "Pd", "Ag", "Cd", "In", "Sn", "Sb", "Te", "I", "Xe", "Cs", "Ba", "La", "Lu", "Hf", "Ta", "W", "Re", "Os", "Ir", "Pt", "Au", "Hg", "Tl", "Pb", "Bi"], "about": "All-electron calculations in PySCF, spin-unrestricted, with scalar relativity (spin-free X2C), Gaussian nuclei, density fitting and no spin–orbit coupling. The basis is Dyall's uncontracted all-electron triple-zeta one, to which we added even-tempered diffuse functions, and d and f functions in its gaps. It has no counterpoise correction. Of the functionals, r²SCAN is the main one, and only ωB97M-V has a term for dispersion. At each distance r²SCAN searched the spins and the numbers of filled σ, π, δ and φ orbitals, in the like double-zeta basis, with real orbitals and the symmetry C2v. It moved one electron at a time, tried the neighbouring distances' configurations and orbitals, and tried opposite spins on the two atoms. The other methods ranked up to twelve of its configurations within 2 eV of its lowest, in that basis. Its own lowest few and each of theirs were then run in the triple-zeta basis, where each method gives its lowest. They all start from r²SCAN's orbitals, so they can miss a state that it puts higher or lacks, as where Hartree–Fock would part the two spins further, or slide into another of the same symmetry. No solution's stability was tested, so one may be a saddle point, and too high. For each free atom, up to eight within 2 eV were run in every method. A d-block atom was also run from every high-spin filling of its s and d orbitals, and of their hybrids. Under about 100 eV, Hartree–Fock then made a like search of its own for the pair, and gives the lower of its two results. MP2 and CCSD(T) weren't run on that search's states. The turning point of a head-on collision with that energy in the centre-of-mass frame, by interpolating each method's energies. MP2 and CCSD(T) freeze the inner shells of heavy pairs. Hartree–Fock has no correlation, so it's also tallied apart. Pairs of noble gases missed our check against 26 curves of 14 pairs, which were fitted to the scattering of fast beams between 1954 and 1974, and mostly come from one review (Leonas, Sov. Phys. Usp. 15, 266 (1973)). At the middles of those curves, from 0.4 to 78 eV, r²SCAN's closest approach is off by a mean 5.4% (the mark was 5%, the signed mean is +3.7% and the worst 13%), CCSD(T)'s by 5.4% and the ZBL formula's by 9.7%. In its changes between pairs, of a mean 0.61 Å, r²SCAN is off by 21% (the mark was a third), with the right sign in 219 of the 222 over 0.1 Å. Other pairs are unchecked."}, {"for": ["Tc"], "about": "All-electron calculations in PySCF, spin-unrestricted, with scalar relativity (spin-free X2C), Gaussian nuclei, density fitting and no spin–orbit coupling. The basis is Dyall's uncontracted all-electron triple-zeta one, to which we added even-tempered diffuse functions, and d and f functions in its gaps. It has no counterpoise correction. Of the functionals, r²SCAN is the main one, and only ωB97M-V has a term for dispersion. At each distance r²SCAN searched the spins and the numbers of filled σ, π, δ and φ orbitals, in the like double-zeta basis, with real orbitals and the symmetry C2v. It moved one electron at a time, tried the neighbouring distances' configurations and orbitals, and tried opposite spins on the two atoms. The other methods ranked up to twelve of its configurations within 2 eV of its lowest, in that basis. Its own lowest few and each of theirs were then run in the triple-zeta basis, where each method gives its lowest. They all start from r²SCAN's orbitals, so they can miss a state that it puts higher or lacks, as where Hartree–Fock would part the two spins further, or slide into another of the same symmetry. No solution's stability was tested, so one may be a saddle point, and too high. For each free atom, up to eight within 2 eV were run in every method. A d-block atom was also run from every high-spin filling of its s and d orbitals, and of their hybrids. Under about 100 eV, Hartree–Fock then made a like search of its own for the pair, and gives the lower of its two results. MP2 and CCSD(T) weren't run on that search's states. Since r²SCAN doesn't keep Tc's d⁵s², every method, with MP2 and CCSD(T), was also run under about 15 eV from the free atoms' Hartree–Fock orbitals, with Tc in that state and any spins opposed, and gives its lowest result. The turning point of a head-on collision with that energy in the centre-of-mass frame, by interpolating each method's energies. MP2 and CCSD(T) freeze the inner shells of heavy pairs. Hartree–Fock has no correlation, so it's also tallied apart. Pairs of noble gases missed our check against 26 curves of 14 pairs, which were fitted to the scattering of fast beams between 1954 and 1974, and mostly come from one review (Leonas, Sov. Phys. Usp. 15, 266 (1973)). At the middles of those curves, from 0.4 to 78 eV, r²SCAN's closest approach is off by a mean 5.4% (the mark was 5%, the signed mean is +3.7% and the worst 13%), CCSD(T)'s by 5.4% and the ZBL formula's by 9.7%. In its changes between pairs, of a mean 0.61 Å, r²SCAN is off by 21% (the mark was a third), with the right sign in 219 of the 222 over 0.1 Å. Other pairs are unchecked."}], "members": [{"member": "H", "r²SCAN": -7.3, "LDA": -7.5, "PBE0": -7.2, "ωB97M-V": -7.2, "Hartree–Fock": -6.7, "MP2": -7.4, "CCSD(T)": -7.3}, {"member": "He", "r²SCAN": -2.8, "LDA": -3.3, "PBE0": -2.8, "ωB97M-V": -2.8, "Hartree–Fock": -2.4, "MP2": -2.9, "CCSD(T)": -2.8}, {"member": "Li", "r²SCAN": -2.6, "LDA": -3.1, "PBE0": -2.6, "ωB97M-V": -2.6, "Hartree–Fock": -2.0, "MP2": -2.7, "CCSD(T)": -2.7}, {"member": "Be", "r²SCAN": -1.8, "LDA": -2.4, "PBE0": -1.8, "ωB97M-V": -1.7, "Hartree–Fock": -1.2, "MP2": -1.8, "CCSD(T)": -1.7}, {"member": "B", "r²SCAN": -1.7, "LDA": -2.4, "PBE0": -1.7, "ωB97M-V": -1.6, "Hartree–Fock": -0.9, "MP2": -1.8, "CCSD(T)": -1.6}, {"member": "C", "r²SCAN": -2.4, "LDA": -3.1, "PBE0": -2.5, "ωB97M-V": -2.4, "Hartree–Fock": -1.5, "MP2": -2.5, "CCSD(T)": -2.3}, {"member": "N", "r²SCAN": -3.7, "LDA": -4.3, "PBE0": -3.8, "ωB97M-V": -3.6, "Hartree–Fock": -2.9, "MP2": -3.7, "CCSD(T)": -3.6}, {"member": "F", "r²SCAN": -6.3, "LDA": -6.8, "PBE0": -6.3, "ωB97M-V": -6.2, "Hartree–Fock": -5.9, "MP2": -6.4, "CCSD(T)": -6.3}, {"member": "Ne", "r²SCAN": -4.6, "LDA": -5.1, "PBE0": -4.7, "ωB97M-V": -4.6, "Hartree–Fock": -4.5, "MP2": -4.6, "CCSD(T)": -4.6}, {"member": "Na", "r²SCAN": -3.9, "LDA": -4.5, "PBE0": -4.0, "ωB97M-V": -3.9, "Hartree–Fock": -3.5, "MP2": -4.0, "CCSD(T)": -4.0}, {"member": "Mg", "r²SCAN": -2.5, "LDA": -3.0, "PBE0": -2.5, "ωB97M-V": -2.3, "Hartree–Fock": -2.0, "MP2": -2.5, "CCSD(T)": -2.4}, {"member": "Al", "r²SCAN": -1.4, "LDA": -2.0, "PBE0": -1.4, "ωB97M-V": -1.4, "Hartree–Fock": -0.8, "MP2": -1.5, "CCSD(T)": -1.5}, {"member": "Si", "r²SCAN": -0.3, "LDA": -0.9, "PBE0": -0.3, "ωB97M-V": -0.2, "Hartree–Fock": 0.4, "MP2": 0.0, "CCSD(T)": 0.0}, {"member": "P", "r²SCAN": 0.5, "LDA": -0.1, "PBE0": 0.5, "ωB97M-V": 0.6, "Hartree–Fock": 1.3, "MP2": 0.6, "CCSD(T)": 0.7}, {"member": "S", "r²SCAN": 0.7, "LDA": 0.1, "PBE0": 0.7, "ωB97M-V": 0.8, "Hartree–Fock": 1.6, "MP2": 0.8, "CCSD(T)": 0.9}, {"member": "Cl", "r²SCAN": 1.0, "LDA": 0.4, "PBE0": 1.0, "ωB97M-V": 1.1, "Hartree–Fock": 1.9, "MP2": 1.0, "CCSD(T)": 1.2}, {"member": "Ar", "r²SCAN": 2.7, "LDA": 2.1, "PBE0": 2.7, "ωB97M-V": 2.9, "Hartree–Fock": 3.6, "MP2": 2.8, "CCSD(T)": 2.9}, {"member": "K", "r²SCAN": 2.5, "LDA": 1.8, "PBE0": 2.5, "ωB97M-V": 2.8, "Hartree–Fock": 3.7, "MP2": 2.7, "CCSD(T)": 2.9}, {"member": "Ca", "r²SCAN": 1.4, "LDA": 0.7, "PBE0": 1.5, "ωB97M-V": 1.8, "Hartree–Fock": 2.9, "MP2": 1.7, "CCSD(T)": 1.9}, {"member": "Sc", "r²SCAN": -0.3, "LDA": -0.9, "PBE0": -0.2, "ωB97M-V": 0.1, "Hartree–Fock": 1.0, "MP2": -0.1, "CCSD(T)": 0.2}, {"member": "Ti", "r²SCAN": -1.7, "LDA": -2.4, "PBE0": -1.7, "ωB97M-V": -1.4, "Hartree–Fock": -0.6, "MP2": -1.8, "CCSD(T)": -1.4}, {"member": "V", "r²SCAN": -3.1, "LDA": -3.8, "PBE0": -3.0, "ωB97M-V": -2.9, "Hartree–Fock": -2.0, "MP2": -3.4, "CCSD(T)": -2.9}, {"member": "Cr", "r²SCAN": -4.0, "LDA": -4.8, "PBE0": -4.0, "ωB97M-V": -3.9, "Hartree–Fock": -2.9, "MP2": -4.4, "CCSD(T)": -4.0}, {"member": "Mn", "r²SCAN": -5.5, "LDA": -6.2, "PBE0": -5.3, "ωB97M-V": -5.1, "Hartree–Fock": -3.7, "MP2": -5.8, "CCSD(T)": -5.2}, {"member": "Fe", "r²SCAN": -7.0, "LDA": -7.7, "PBE0": -6.9, "ωB97M-V": -6.7, "Hartree–Fock": -5.4, "MP2": -7.5, "CCSD(T)": -6.8}, {"member": "Co", "r²SCAN": -8.2, "LDA": -8.9, "PBE0": -8.2, "ωB97M-V": -8.1, "Hartree–Fock": -6.9, "MP2": -8.8, "CCSD(T)": -8.2}, {"member": "Ni", "r²SCAN": -9.3, "LDA": -9.7, "PBE0": -9.2, "ωB97M-V": -9.1, "Hartree–Fock": -8.4, "MP2": -9.5, "CCSD(T)": -9.3}, {"member": "Cu", "r²SCAN": -9.6, "LDA": -9.9, "PBE0": -9.5, "ωB97M-V": -9.4, "Hartree–Fock": -9.2, "MP2": -9.6, "CCSD(T)": -9.6}, {"member": "Zn", "r²SCAN": -8.4, "LDA": -8.8, "PBE0": -8.4, "ωB97M-V": -8.2, "Hartree–Fock": -8.1, "MP2": -8.4, "CCSD(T)": -8.3}, {"member": "Ga", "r²SCAN": -7.6, "LDA": -8.0, "PBE0": -7.5, "ωB97M-V": -7.5, "Hartree–Fock": -7.1, "MP2": -7.6, "CCSD(T)": -7.5}, {"member": "Ge", "r²SCAN": -6.4, "LDA": -6.8, "PBE0": -6.3, "ωB97M-V": -6.2, "Hartree–Fock": -5.7, "MP2": -6.5, "CCSD(T)": -6.3}, {"member": "As", "r²SCAN": -5.1, "LDA": -5.6, "PBE0": -5.0, "ωB97M-V": -4.9, "Hartree–Fock": -4.3, "MP2": -5.1, "CCSD(T)": -5.0}, {"member": "Se", "r²SCAN": -3.9, "LDA": -4.5, "PBE0": -3.9, "ωB97M-V": -3.8, "Hartree–Fock": -3.2, "MP2": -4.0, "CCSD(T)": -3.9}, {"member": "Br", "r²SCAN": -2.8, "LDA": -3.3, "PBE0": -2.8, "ωB97M-V": -2.6, "Hartree–Fock": -2.0, "MP2": -2.9, "CCSD(T)": -2.7}, {"member": "Kr", "r²SCAN": -0.3, "LDA": -1.0, "PBE0": -0.4, "ωB97M-V": -0.2, "Hartree–Fock": 0.4, "MP2": -0.4, "CCSD(T)": -0.2}, {"member": "Rb", "r²SCAN": 0.4, "LDA": -0.2, "PBE0": 0.4, "ωB97M-V": 0.6, "Hartree–Fock": 1.4, "MP2": 0.4, "CCSD(T)": 0.6}, {"member": "Sr", "r²SCAN": 0.4, "LDA": -0.2, "PBE0": 0.4, "ωB97M-V": 0.8, "Hartree–Fock": 1.5, "MP2": 0.6, "CCSD(T)": 0.9}, {"member": "Y", "r²SCAN": -0.2, "LDA": -0.9, "PBE0": -0.2, "ωB97M-V": 0.0, "Hartree–Fock": 0.8, "MP2": -0.1, "CCSD(T)": 0.1}, {"member": "Zr", "r²SCAN": -0.9, "LDA": -1.6, "PBE0": -0.9, "ωB97M-V": -0.7, "Hartree–Fock": 0.1, "MP2": -1.0, "CCSD(T)": -0.7}, {"member": "Nb", "r²SCAN": -1.6, "LDA": -2.3, "PBE0": -1.6, "ωB97M-V": -1.5, "Hartree–Fock": -0.4, "MP2": -1.9, "CCSD(T)": -1.5}, {"member": "Mo", "r²SCAN": -2.1, "LDA": -2.9, "PBE0": -2.2, "ωB97M-V": -2.1, "Hartree–Fock": -0.8, "MP2": -2.5, "CCSD(T)": -2.1}, {"member": "Tc", "r²SCAN": -3.2, "LDA": -3.9, "PBE0": -3.2, "ωB97M-V": -3.1, "Hartree–Fock": -1.9, "MP2": -3.4, "CCSD(T)": -3.0}, {"member": "Ru", "r²SCAN": -4.1, "LDA": -4.7, "PBE0": -4.1, "ωB97M-V": -4.0, "Hartree–Fock": -3.1, "MP2": -4.3, "CCSD(T)": -4.0}, {"member": "Rh", "r²SCAN": -4.7, "LDA": -5.2, "PBE0": -4.6, "ωB97M-V": -4.6, "Hartree–Fock": -3.9, "MP2": -4.9, "CCSD(T)": -4.6}, {"member": "Pd", "r²SCAN": -4.9, "LDA": -5.3, "PBE0": -4.8, "ωB97M-V": -4.7, "Hartree–Fock": -4.4, "MP2": -4.9, "CCSD(T)": -4.8}, {"member": "Ag", "r²SCAN": -4.7, "LDA": -5.2, "PBE0": -4.7, "ωB97M-V": -4.6, "Hartree–Fock": -4.1, "MP2": -4.9, "CCSD(T)": -4.7}, {"member": "Cd", "r²SCAN": -3.7, "LDA": -4.1, "PBE0": -3.6, "ωB97M-V": -3.5, "Hartree–Fock": -3.2, "MP2": -3.7, "CCSD(T)": -3.5}, {"member": "In", "r²SCAN": -3.1, "LDA": -3.6, "PBE0": -3.1, "ωB97M-V": -3.0, "Hartree–Fock": -2.5, "MP2": -3.1, "CCSD(T)": -3.0}, {"member": "Sn", "r²SCAN": -2.1, "LDA": -2.7, "PBE0": -2.2, "ωB97M-V": -2.1, "Hartree–Fock": -1.5, "MP2": -2.1, "CCSD(T)": -2.0}, {"member": "Sb", "r²SCAN": -1.1, "LDA": -1.7, "PBE0": -1.2, "ωB97M-V": -1.0, "Hartree–Fock": -0.4, "MP2": -1.0, "CCSD(T)": -0.9}, {"member": "Te", "r²SCAN": -0.2, "LDA": -0.8, "PBE0": -0.3, "ωB97M-V": -0.1, "Hartree–Fock": 0.5, "MP2": -0.4, "CCSD(T)": -0.2}, {"member": "I", "r²SCAN": 0.7, "LDA": 0.1, "PBE0": 0.7, "ωB97M-V": 0.8, "Hartree–Fock": 1.5, "MP2": 0.6, "CCSD(T)": 0.8}, {"member": "Xe", "r²SCAN": 2.9, "LDA": 2.2, "PBE0": 2.8, "ωB97M-V": 3.0, "Hartree–Fock": 3.6, "MP2": 2.7, "CCSD(T)": 2.9}, {"member": "Cs", "r²SCAN": 3.2, "LDA": 2.6, "PBE0": 3.2, "ωB97M-V": 3.4, "Hartree–Fock": 4.3, "MP2": 3.3, "CCSD(T)": 3.5}, {"member": "Ba", "r²SCAN": 2.7, "LDA": 2.1, "PBE0": 2.8, "ωB97M-V": 3.1, "Hartree–Fock": 4.1, "MP2": 3.4, "CCSD(T)": 3.6}, {"member": "La", "r²SCAN": 1.6, "LDA": 0.8, "PBE0": 1.7, "ωB97M-V": 1.8, "Hartree–Fock": 3.2, "MP2": 2.3, "CCSD(T)": 2.5}, {"member": "Lu", "r²SCAN": -6.7, "LDA": -7.2, "PBE0": -6.6, "ωB97M-V": -6.5, "Hartree–Fock": -5.8, "MP2": -6.7, "CCSD(T)": -6.5}, {"member": "Hf", "r²SCAN": -6.6, "LDA": -7.2, "PBE0": -6.5, "ωB97M-V": -6.4, "Hartree–Fock": -5.7, "MP2": -6.7, "CCSD(T)": -6.4}, {"member": "Ta", "r²SCAN": -6.6, "LDA": -7.2, "PBE0": -6.5, "ωB97M-V": -6.3, "Hartree–Fock": -5.6, "MP2": -6.7, "CCSD(T)": -6.4}, {"member": "W", "r²SCAN": -6.6, "LDA": -7.2, "PBE0": -6.5, "ωB97M-V": -6.5, "Hartree–Fock": -5.3, "MP2": -6.7, "CCSD(T)": -6.4}, {"member": "Re", "r²SCAN": -6.8, "LDA": -7.5, "PBE0": -6.8, "ωB97M-V": -6.6, "Hartree–Fock": -5.6, "MP2": -6.7, "CCSD(T)": -6.5}, {"member": "Os", "r²SCAN": -7.2, "LDA": -7.8, "PBE0": -7.2, "ωB97M-V": -7.0, "Hartree–Fock": -6.2, "MP2": -7.1, "CCSD(T)": -6.9}, {"member": "Ir", "r²SCAN": -7.4, "LDA": -7.9, "PBE0": -7.4, "ωB97M-V": -7.3, "Hartree–Fock": -6.6, "MP2": -7.4, "CCSD(T)": -7.2}, {"member": "Pt", "r²SCAN": -7.3, "LDA": -7.7, "PBE0": -7.2, "ωB97M-V": -7.1, "Hartree–Fock": -6.6, "MP2": -7.3, "CCSD(T)": -7.1}, {"member": "Au", "r²SCAN": -6.8, "LDA": -7.2, "PBE0": -6.7, "ωB97M-V": -6.6, "Hartree–Fock": -6.2, "MP2": -6.8, "CCSD(T)": -6.6}, {"member": "Hg", "r²SCAN": -5.4, "LDA": -5.8, "PBE0": -5.4, "ωB97M-V": -5.3, "Hartree–Fock": -5.0, "MP2": -5.3, "CCSD(T)": -5.2}, {"member": "Tl", "r²SCAN": -4.7, "LDA": -5.2, "PBE0": -4.7, "ωB97M-V": -4.6, "Hartree–Fock": -4.2, "MP2": -4.7, "CCSD(T)": -4.6}, {"member": "Pb", "r²SCAN": -3.6, "LDA": -4.2, "PBE0": -3.7, "ωB97M-V": -3.6, "Hartree–Fock": -3.1, "MP2": -3.6, "CCSD(T)": -3.5}, {"member": "Bi", "r²SCAN": -2.6, "LDA": -3.2, "PBE0": -2.6, "ωB97M-V": -2.5, "Hartree–Fock": -1.9, "MP2": -2.5, "CCSD(T)": -2.4}], "agreement": {"margin": 0.5, "all methods but Hartree–Fock": {"on_each_member's_sign": {"agree": 58, "disagree": 0, "too_close_to_tell": 11}, "on_each_pair's_order": {"agree": 2093, "disagree": 0, "too_close_to_tell": 253}}, "all methods": {"on_each_member's_sign": {"agree": 55, "disagree": 2, "too_close_to_tell": 12}, "on_each_pair's_order": {"agree": 2061, "disagree": 4, "too_close_to_tell": 281}}, "LDA against r²SCAN": {"on_each_member's_sign": {"agree": 58, "disagree": 0, "too_close_to_tell": 11}, "on_each_pair's_order": {"agree": 2124, "disagree": 0, "too_close_to_tell": 222}, "mean_difference": -0.577, "mean_absolute_difference_as_percent_of_the_mean_size": 15.3, "mean_absolute_difference_in_changes_between_members_as_percent_of_their_mean_size": 3.4}, "PBE0 against r²SCAN": {"on_each_member's_sign": {"agree": 61, "disagree": 0, "too_close_to_tell": 8}, "on_each_pair's_order": {"agree": 2142, "disagree": 0, "too_close_to_tell": 204}, "mean_difference": 0.0174, "mean_absolute_difference_as_percent_of_the_mean_size": 1.3, "mean_absolute_difference_in_changes_between_members_as_percent_of_their_mean_size": 2.0}, "ωB97M-V against r²SCAN": {"on_each_member's_sign": {"agree": 61, "disagree": 0, "too_close_to_tell": 8}, "on_each_pair's_order": {"agree": 2130, "disagree": 0, "too_close_to_tell": 216}, "mean_difference": 0.152, "mean_absolute_difference_as_percent_of_the_mean_size": 4.0, "mean_absolute_difference_in_changes_between_members_as_percent_of_their_mean_size": 2.9}, "MP2 against r²SCAN": {"on_each_member's_sign": {"agree": 61, "disagree": 0, "too_close_to_tell": 8}, "on_each_pair's_order": {"agree": 2127, "disagree": 0, "too_close_to_tell": 219}, "mean_difference": -0.0348, "mean_absolute_difference_as_percent_of_the_mean_size": 3.7, "mean_absolute_difference_in_changes_between_members_as_percent_of_their_mean_size": 5.6}, "CCSD(T) against r²SCAN": {"on_each_member's_sign": {"agree": 61, "disagree": 0, "too_close_to_tell": 8}, "on_each_pair's_order": {"agree": 2128, "disagree": 0, "too_close_to_tell": 218}, "mean_difference": 0.167, "mean_absolute_difference_as_percent_of_the_mean_size": 4.7, "mean_absolute_difference_in_changes_between_members_as_percent_of_their_mean_size": 4.7}, "Hartree–Fock against r²SCAN": {"on_each_member's_sign": {"agree": 58, "disagree": 0, "too_close_to_tell": 11}, "on_each_pair's_order": {"agree": 2094, "disagree": 2, "too_close_to_tell": 250}, "mean_difference": 0.851, "mean_absolute_difference_as_percent_of_the_mean_size": 22.6, "mean_absolute_difference_in_changes_between_members_as_percent_of_their_mean_size": 10.1}}}, {"quantity": "the closest approach at 1000 eV, in Å", "methods_and_checks": [{"for": ["H", "He", "Li", "Be", "B", "C", "N", "F", "Ne", "Na", "Mg", "Al", "Si", "P", "S", "Cl", "Ar", "K", "Ca", "Sc", "Ti", "V", "Cr", "Mn", "Fe", "Co", "Ni", "Cu", "Zn", "Ga", "Ge", "As", "Se", "Br", "Kr", "Rb", "Sr", "Y", "Zr", "Nb", "Mo", "Ru", "Rh", "Pd", "Ag", "Cd", "In", "Sn", "Sb", "Te", "I", "Xe", "Cs", "Ba", "La", "Lu", "Hf", "Ta", "W", "Re", "Os", "Ir", "Pt", "Au", "Hg", "Tl", "Pb", "Bi"], "about": "All-electron calculations in PySCF, spin-unrestricted, with scalar relativity (spin-free X2C), Gaussian nuclei, density fitting and no spin–orbit coupling. The basis is Dyall's uncontracted all-electron triple-zeta one, to which we added even-tempered diffuse functions, and d and f functions in its gaps. It has no counterpoise correction. Of the functionals, r²SCAN is the main one, and only ωB97M-V has a term for dispersion. At each distance r²SCAN searched the spins and the numbers of filled σ, π, δ and φ orbitals, in the like double-zeta basis, with real orbitals and the symmetry C2v. It moved one electron at a time, tried the neighbouring distances' configurations and orbitals, and tried opposite spins on the two atoms. The other methods ranked up to twelve of its configurations within 2 eV of its lowest, in that basis. Its own lowest few and each of theirs were then run in the triple-zeta basis, where each method gives its lowest. They all start from r²SCAN's orbitals, so they can miss a state that it puts higher or lacks, as where Hartree–Fock would part the two spins further, or slide into another of the same symmetry. No solution's stability was tested, so one may be a saddle point, and too high. For each free atom, up to eight within 2 eV were run in every method. A d-block atom was also run from every high-spin filling of its s and d orbitals, and of their hybrids. Under about 100 eV, Hartree–Fock then made a like search of its own for the pair, and gives the lower of its two results. MP2 and CCSD(T) weren't run on that search's states. The turning point of a head-on collision with that energy in the centre-of-mass frame, by interpolating each method's energies. MP2 and CCSD(T) freeze the inner shells of heavy pairs. Hartree–Fock has no correlation, so it's also tallied apart. Pairs of noble gases missed our check against 26 curves of 14 pairs, which were fitted to the scattering of fast beams between 1954 and 1974, and mostly come from one review (Leonas, Sov. Phys. Usp. 15, 266 (1973)). At the middles of those curves, from 0.4 to 78 eV, r²SCAN's closest approach is off by a mean 5.4% (the mark was 5%, the signed mean is +3.7% and the worst 13%), CCSD(T)'s by 5.4% and the ZBL formula's by 9.7%. In its changes between pairs, of a mean 0.61 Å, r²SCAN is off by 21% (the mark was a third), with the right sign in 219 of the 222 over 0.1 Å. Other pairs are unchecked."}, {"for": ["Tc"], "about": "All-electron calculations in PySCF, spin-unrestricted, with scalar relativity (spin-free X2C), Gaussian nuclei, density fitting and no spin–orbit coupling. The basis is Dyall's uncontracted all-electron triple-zeta one, to which we added even-tempered diffuse functions, and d and f functions in its gaps. It has no counterpoise correction. Of the functionals, r²SCAN is the main one, and only ωB97M-V has a term for dispersion. At each distance r²SCAN searched the spins and the numbers of filled σ, π, δ and φ orbitals, in the like double-zeta basis, with real orbitals and the symmetry C2v. It moved one electron at a time, tried the neighbouring distances' configurations and orbitals, and tried opposite spins on the two atoms. The other methods ranked up to twelve of its configurations within 2 eV of its lowest, in that basis. Its own lowest few and each of theirs were then run in the triple-zeta basis, where each method gives its lowest. They all start from r²SCAN's orbitals, so they can miss a state that it puts higher or lacks, as where Hartree–Fock would part the two spins further, or slide into another of the same symmetry. No solution's stability was tested, so one may be a saddle point, and too high. For each free atom, up to eight within 2 eV were run in every method. A d-block atom was also run from every high-spin filling of its s and d orbitals, and of their hybrids. Under about 100 eV, Hartree–Fock then made a like search of its own for the pair, and gives the lower of its two results. MP2 and CCSD(T) weren't run on that search's states. Since r²SCAN doesn't keep Tc's d⁵s², every method, with MP2 and CCSD(T), was also run under about 15 eV from the free atoms' Hartree–Fock orbitals, with Tc in that state and any spins opposed, and gives its lowest result. The turning point of a head-on collision with that energy in the centre-of-mass frame, by interpolating each method's energies. MP2 and CCSD(T) freeze the inner shells of heavy pairs. Hartree–Fock has no correlation, so it's also tallied apart. Pairs of noble gases missed our check against 26 curves of 14 pairs, which were fitted to the scattering of fast beams between 1954 and 1974, and mostly come from one review (Leonas, Sov. Phys. Usp. 15, 266 (1973)). At the middles of those curves, from 0.4 to 78 eV, r²SCAN's closest approach is off by a mean 5.4% (the mark was 5%, the signed mean is +3.7% and the worst 13%), CCSD(T)'s by 5.4% and the ZBL formula's by 9.7%. In its changes between pairs, of a mean 0.61 Å, r²SCAN is off by 21% (the mark was a third), with the right sign in 219 of the 222 over 0.1 Å. Other pairs are unchecked."}], "members": [{"member": "H", "r²SCAN": 0.17, "LDA": 0.17, "PBE0": 0.17, "ωB97M-V": 0.17, "Hartree–Fock": 0.17, "MP2": 0.17, "CCSD(T)": 0.17}, {"member": "He", "r²SCAN": 0.237, "LDA": 0.237, "PBE0": 0.237, "ωB97M-V": 0.237, "Hartree–Fock": 0.237, "MP2": 0.237, "CCSD(T)": 0.237}, {"member": "Li", "r²SCAN": 0.285, "LDA": 0.285, "PBE0": 0.285, "ωB97M-V": 0.285, "Hartree–Fock": 0.285, "MP2": 0.285, "CCSD(T)": 0.285}, {"member": "Be", "r²SCAN": 0.326, "LDA": 0.325, "PBE0": 0.326, "ωB97M-V": 0.326, "Hartree–Fock": 0.327, "MP2": 0.326, "CCSD(T)": 0.326}, {"member": "B", "r²SCAN": 0.359, "LDA": 0.358, "PBE0": 0.359, "ωB97M-V": 0.359, "Hartree–Fock": 0.36, "MP2": 0.359, "CCSD(T)": 0.359}, {"member": "C", "r²SCAN": 0.381, "LDA": 0.38, "PBE0": 0.381, "ωB97M-V": 0.381, "Hartree–Fock": 0.381, "MP2": 0.381, "CCSD(T)": 0.381}, {"member": "N", "r²SCAN": 0.399, "LDA": 0.398, "PBE0": 0.399, "ωB97M-V": 0.399, "Hartree–Fock": 0.399, "MP2": 0.399, "CCSD(T)": 0.399}, {"member": "F", "r²SCAN": 0.43, "LDA": 0.429, "PBE0": 0.43, "ωB97M-V": 0.43, "Hartree–Fock": 0.43, "MP2": 0.43, "CCSD(T)": 0.43}, {"member": "Ne", "r²SCAN": 0.446, "LDA": 0.445, "PBE0": 0.445, "ωB97M-V": 0.446, "Hartree–Fock": 0.446, "MP2": 0.446, "CCSD(T)": 0.446}, {"member": "Na", "r²SCAN": 0.46, "LDA": 0.459, "PBE0": 0.46, "ωB97M-V": 0.46, "Hartree–Fock": 0.461, "MP2": 0.46, "CCSD(T)": 0.46}, {"member": "Mg", "r²SCAN": 0.475, "LDA": 0.474, "PBE0": 0.475, "ωB97M-V": 0.475, "Hartree–Fock": 0.476, "MP2": 0.475, "CCSD(T)": 0.475}, {"member": "Al", "r²SCAN": 0.489, "LDA": 0.487, "PBE0": 0.489, "ωB97M-V": 0.489, "Hartree–Fock": 0.49, "MP2": 0.489, "CCSD(T)": 0.489}, {"member": "Si", "r²SCAN": 0.501, "LDA": 0.5, "PBE0": 0.501, "ωB97M-V": 0.501, "Hartree–Fock": 0.502, "MP2": 0.502, "CCSD(T)": 0.502}, {"member": "P", "r²SCAN": 0.511, "LDA": 0.51, "PBE0": 0.511, "ωB97M-V": 0.511, "Hartree–Fock": 0.513, "MP2": 0.512, "CCSD(T)": 0.512}, {"member": "S", "r²SCAN": 0.519, "LDA": 0.518, "PBE0": 0.519, "ωB97M-V": 0.519, "Hartree–Fock": 0.52, "MP2": 0.52, "CCSD(T)": 0.52}, {"member": "Cl", "r²SCAN": 0.526, "LDA": 0.525, "PBE0": 0.526, "ωB97M-V": 0.526, "Hartree–Fock": 0.526, "MP2": 0.526, "CCSD(T)": 0.526}, {"member": "Ar", "r²SCAN": 0.532, "LDA": 0.531, "PBE0": 0.532, "ωB97M-V": 0.532, "Hartree–Fock": 0.533, "MP2": 0.532, "CCSD(T)": 0.532}, {"member": "K", "r²SCAN": 0.536, "LDA": 0.535, "PBE0": 0.536, "ωB97M-V": 0.537, "Hartree–Fock": 0.537, "MP2": 0.537, "CCSD(T)": 0.537}, {"member": "Ca", "r²SCAN": 0.54, "LDA": 0.539, "PBE0": 0.54, "ωB97M-V": 0.54, "Hartree–Fock": 0.541, "MP2": 0.54, "CCSD(T)": 0.541}, {"member": "Sc", "r²SCAN": 0.543, "LDA": 0.542, "PBE0": 0.543, "ωB97M-V": 0.543, "Hartree–Fock": 0.544, "MP2": 0.543, "CCSD(T)": 0.543}, {"member": "Ti", "r²SCAN": 0.546, "LDA": 0.545, "PBE0": 0.546, "ωB97M-V": 0.546, "Hartree–Fock": 0.547, "MP2": 0.546, "CCSD(T)": 0.546}, {"member": "V", "r²SCAN": 0.55, "LDA": 0.549, "PBE0": 0.55, "ωB97M-V": 0.55, "Hartree–Fock": 0.551, "MP2": 0.55, "CCSD(T)": 0.55}, {"member": "Cr", "r²SCAN": 0.555, "LDA": 0.554, "PBE0": 0.555, "ωB97M-V": 0.555, "Hartree–Fock": 0.556, "MP2": 0.555, "CCSD(T)": 0.555}, {"member": "Mn", "r²SCAN": 0.56, "LDA": 0.559, "PBE0": 0.56, "ωB97M-V": 0.561, "Hartree–Fock": 0.562, "MP2": 0.56, "CCSD(T)": 0.561}, {"member": "Fe", "r²SCAN": 0.565, "LDA": 0.564, "PBE0": 0.565, "ωB97M-V": 0.566, "Hartree–Fock": 0.567, "MP2": 0.565, "CCSD(T)": 0.566}, {"member": "Co", "r²SCAN": 0.57, "LDA": 0.569, "PBE0": 0.57, "ωB97M-V": 0.57, "Hartree–Fock": 0.571, "MP2": 0.57, "CCSD(T)": 0.57}, {"member": "Ni", "r²SCAN": 0.575, "LDA": 0.574, "PBE0": 0.575, "ωB97M-V": 0.575, "Hartree–Fock": 0.576, "MP2": 0.575, "CCSD(T)": 0.575}, {"member": "Cu", "r²SCAN": 0.581, "LDA": 0.58, "PBE0": 0.581, "ωB97M-V": 0.581, "Hartree–Fock": 0.581}, {"member": "Zn", "r²SCAN": 0.588, "LDA": 0.587, "PBE0": 0.588, "ωB97M-V": 0.588, "Hartree–Fock": 0.588, "MP2": 0.589, "CCSD(T)": 0.589}, {"member": "Ga", "r²SCAN": 0.595, "LDA": 0.594, "PBE0": 0.595, "ωB97M-V": 0.595, "Hartree–Fock": 0.596, "MP2": 0.596, "CCSD(T)": 0.596}, {"member": "Ge", "r²SCAN": 0.602, "LDA": 0.601, "PBE0": 0.602, "ωB97M-V": 0.603, "Hartree–Fock": 0.603, "MP2": 0.603, "CCSD(T)": 0.603}, {"member": "As", "r²SCAN": 0.609, "LDA": 0.607, "PBE0": 0.609, "ωB97M-V": 0.609, "Hartree–Fock": 0.61, "MP2": 0.608, "CCSD(T)": 0.608}, {"member": "Se", "r²SCAN": 0.613, "LDA": 0.611, "PBE0": 0.612, "ωB97M-V": 0.613, "Hartree–Fock": 0.614, "MP2": 0.612, "CCSD(T)": 0.612}, {"member": "Br", "r²SCAN": 0.616, "LDA": 0.615, "PBE0": 0.616, "ωB97M-V": 0.616, "Hartree–Fock": 0.617, "MP2": 0.615, "CCSD(T)": 0.615}, {"member": "Kr", "r²SCAN": 0.62, "LDA": 0.619, "PBE0": 0.62, "ωB97M-V": 0.62, "Hartree–Fock": 0.621, "MP2": 0.619, "CCSD(T)": 0.619}, {"member": "Rb", "r²SCAN": 0.622, "LDA": 0.621, "PBE0": 0.622, "ωB97M-V": 0.623, "Hartree–Fock": 0.623, "MP2": 0.622, "CCSD(T)": 0.622}, {"member": "Sr", "r²SCAN": 0.624, "LDA": 0.623, "PBE0": 0.624, "ωB97M-V": 0.625, "Hartree–Fock": 0.625, "MP2": 0.625, "CCSD(T)": 0.625}, {"member": "Y", "r²SCAN": 0.626, "LDA": 0.624, "PBE0": 0.625, "ωB97M-V": 0.626, "Hartree–Fock": 0.627, "MP2": 0.626, "CCSD(T)": 0.626}, {"member": "Zr", "r²SCAN": 0.627, "LDA": 0.626, "PBE0": 0.627, "ωB97M-V": 0.628, "Hartree–Fock": 0.628, "MP2": 0.627, "CCSD(T)": 0.628}, {"member": "Nb", "r²SCAN": 0.63, "LDA": 0.628, "PBE0": 0.629, "ωB97M-V": 0.63, "Hartree–Fock": 0.631, "MP2": 0.629, "CCSD(T)": 0.63}, {"member": "Mo", "r²SCAN": 0.633, "LDA": 0.631, "PBE0": 0.633, "ωB97M-V": 0.633, "Hartree–Fock": 0.634, "MP2": 0.632, "CCSD(T)": 0.633}, {"member": "Tc", "r²SCAN": 0.636, "LDA": 0.634, "PBE0": 0.635, "ωB97M-V": 0.636, "Hartree–Fock": 0.637, "MP2": 0.635, "CCSD(T)": 0.636}, {"member": "Ru", "r²SCAN": 0.639, "LDA": 0.638, "PBE0": 0.639, "ωB97M-V": 0.639, "Hartree–Fock": 0.64, "MP2": 0.639, "CCSD(T)": 0.639}, {"member": "Rh", "r²SCAN": 0.643, "LDA": 0.642, "PBE0": 0.643, "ωB97M-V": 0.643, "Hartree–Fock": 0.644, "MP2": 0.643, "CCSD(T)": 0.643}, {"member": "Pd", "r²SCAN": 0.649, "LDA": 0.648, "PBE0": 0.649, "ωB97M-V": 0.649, "Hartree–Fock": 0.65, "MP2": 0.649, "CCSD(T)": 0.649}, {"member": "Ag", "r²SCAN": 0.655, "LDA": 0.654, "PBE0": 0.655, "ωB97M-V": 0.655, "Hartree–Fock": 0.656, "MP2": 0.655, "CCSD(T)": 0.655}, {"member": "Cd", "r²SCAN": 0.662, "LDA": 0.66, "PBE0": 0.661, "ωB97M-V": 0.662, "Hartree–Fock": 0.663, "MP2": 0.662, "CCSD(T)": 0.662}, {"member": "In", "r²SCAN": 0.667, "LDA": 0.666, "PBE0": 0.667, "ωB97M-V": 0.667, "Hartree–Fock": 0.668, "MP2": 0.668, "CCSD(T)": 0.668}, {"member": "Sn", "r²SCAN": 0.672, "LDA": 0.671, "PBE0": 0.672, "ωB97M-V": 0.672, "Hartree–Fock": 0.674, "MP2": 0.673, "CCSD(T)": 0.673}, {"member": "Sb", "r²SCAN": 0.677, "LDA": 0.675, "PBE0": 0.677, "ωB97M-V": 0.677, "Hartree–Fock": 0.678, "MP2": 0.678, "CCSD(T)": 0.678}, {"member": "Te", "r²SCAN": 0.681, "LDA": 0.679, "PBE0": 0.681, "ωB97M-V": 0.681, "Hartree–Fock": 0.683}, {"member": "I", "r²SCAN": 0.685, "LDA": 0.683, "PBE0": 0.685, "ωB97M-V": 0.685, "Hartree–Fock": 0.687}, {"member": "Xe", "r²SCAN": 0.689, "LDA": 0.687, "PBE0": 0.689, "ωB97M-V": 0.689, "Hartree–Fock": 0.691}, {"member": "Cs", "r²SCAN": 0.69, "LDA": 0.689, "PBE0": 0.69, "ωB97M-V": 0.691, "Hartree–Fock": 0.693}, {"member": "Ba", "r²SCAN": 0.69, "LDA": 0.689, "PBE0": 0.69, "ωB97M-V": 0.691, "Hartree–Fock": 0.693, "MP2": 0.692, "CCSD(T)": 0.692}, {"member": "La", "r²SCAN": 0.689, "LDA": 0.687, "PBE0": 0.689, "ωB97M-V": 0.689, "Hartree–Fock": 0.692, "MP2": 0.691, "CCSD(T)": 0.691}, {"member": "Lu", "r²SCAN": 0.673, "LDA": 0.672, "PBE0": 0.673, "ωB97M-V": 0.673, "Hartree–Fock": 0.674, "MP2": 0.673, "CCSD(T)": 0.673}, {"member": "Hf", "r²SCAN": 0.675, "LDA": 0.674, "PBE0": 0.675, "ωB97M-V": 0.675, "Hartree–Fock": 0.675, "MP2": 0.675, "CCSD(T)": 0.675}, {"member": "Ta", "r²SCAN": 0.677, "LDA": 0.675, "PBE0": 0.676, "ωB97M-V": 0.677, "Hartree–Fock": 0.677, "MP2": 0.677, "CCSD(T)": 0.677}, {"member": "W", "r²SCAN": 0.679, "LDA": 0.678, "PBE0": 0.679, "ωB97M-V": 0.679, "Hartree–Fock": 0.68, "MP2": 0.679, "CCSD(T)": 0.679}, {"member": "Re", "r²SCAN": 0.682, "LDA": 0.681, "PBE0": 0.682, "ωB97M-V": 0.682, "Hartree–Fock": 0.683, "MP2": 0.682, "CCSD(T)": 0.682}, {"member": "Os", "r²SCAN": 0.685, "LDA": 0.684, "PBE0": 0.685, "ωB97M-V": 0.685, "Hartree–Fock": 0.686, "MP2": 0.685, "CCSD(T)": 0.685}, {"member": "Ir", "r²SCAN": 0.689, "LDA": 0.687, "PBE0": 0.688, "ωB97M-V": 0.689, "Hartree–Fock": 0.689, "MP2": 0.688, "CCSD(T)": 0.689}, {"member": "Pt", "r²SCAN": 0.693, "LDA": 0.692, "PBE0": 0.693, "ωB97M-V": 0.693, "Hartree–Fock": 0.694, "MP2": 0.693, "CCSD(T)": 0.693}, {"member": "Au", "r²SCAN": 0.699, "LDA": 0.698, "PBE0": 0.699, "ωB97M-V": 0.699, "Hartree–Fock": 0.7, "MP2": 0.699, "CCSD(T)": 0.699}, {"member": "Hg", "r²SCAN": 0.705, "LDA": 0.704, "PBE0": 0.705, "ωB97M-V": 0.705, "Hartree–Fock": 0.706, "MP2": 0.705, "CCSD(T)": 0.705}, {"member": "Tl", "r²SCAN": 0.71, "LDA": 0.709, "PBE0": 0.71, "ωB97M-V": 0.71, "Hartree–Fock": 0.711, "MP2": 0.71, "CCSD(T)": 0.71}, {"member": "Pb", "r²SCAN": 0.715, "LDA": 0.713, "PBE0": 0.715, "ωB97M-V": 0.715, "Hartree–Fock": 0.716, "MP2": 0.715, "CCSD(T)": 0.715}, {"member": "Bi", "r²SCAN": 0.719, "LDA": 0.718, "PBE0": 0.719, "ωB97M-V": 0.719, "Hartree–Fock": 0.721, "MP2": 0.72, "CCSD(T)": 0.72}], "agreement": {"margin": 0.005, "all methods but Hartree–Fock": {"on_each_member's_sign": {"agree": 69, "disagree": 0}, "on_each_pair's_order": {"agree": 2256, "disagree": 0, "too_close_to_tell": 90}}, "all methods": {"on_each_member's_sign": {"agree": 69, "disagree": 0}, "on_each_pair's_order": {"agree": 2255, "disagree": 0, "too_close_to_tell": 91}}, "LDA against r²SCAN": {"on_each_member's_sign": {"agree": 69, "disagree": 0}, "on_each_pair's_order": {"agree": 2259, "disagree": 0, "too_close_to_tell": 87}, "mean_difference": -0.00119, "mean_absolute_difference_as_percent_of_the_mean_size": 0.2, "mean_absolute_difference_in_changes_between_members_as_percent_of_their_mean_size": 0.4}, "PBE0 against r²SCAN": {"on_each_member's_sign": {"agree": 69, "disagree": 0}, "on_each_pair's_order": {"agree": 2262, "disagree": 0, "too_close_to_tell": 84}, "mean_difference": -0.000116, "mean_absolute_difference_as_percent_of_the_mean_size": 0.0, "mean_absolute_difference_in_changes_between_members_as_percent_of_their_mean_size": 0.2}, "ωB97M-V against r²SCAN": {"on_each_member's_sign": {"agree": 69, "disagree": 0}, "on_each_pair's_order": {"agree": 2262, "disagree": 0, "too_close_to_tell": 84}, "mean_difference": 0.00013, "mean_absolute_difference_as_percent_of_the_mean_size": 0.0, "mean_absolute_difference_in_changes_between_members_as_percent_of_their_mean_size": 0.2}, "MP2 against r²SCAN": {"on_each_member's_sign": {"agree": 64, "disagree": 0}, "on_each_pair's_order": {"agree": 1954, "disagree": 0, "too_close_to_tell": 62}, "mean_difference": 0.000125, "mean_absolute_difference_as_percent_of_the_mean_size": 0.1, "mean_absolute_difference_in_changes_between_members_as_percent_of_their_mean_size": 0.5}, "CCSD(T) against r²SCAN": {"on_each_member's_sign": {"agree": 64, "disagree": 0}, "on_each_pair's_order": {"agree": 1953, "disagree": 0, "too_close_to_tell": 63}, "mean_difference": 0.00025, "mean_absolute_difference_as_percent_of_the_mean_size": 0.1, "mean_absolute_difference_in_changes_between_members_as_percent_of_their_mean_size": 0.5}, "Hartree–Fock against r²SCAN": {"on_each_member's_sign": {"agree": 69, "disagree": 0}, "on_each_pair's_order": {"agree": 2263, "disagree": 0, "too_close_to_tell": 83}, "mean_difference": 0.00101, "mean_absolute_difference_as_percent_of_the_mean_size": 0.2, "mean_absolute_difference_in_changes_between_members_as_percent_of_their_mean_size": 0.5}}}]}